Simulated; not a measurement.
{"formula": "BaWO4", "space_group": "I4_1/a", "property": "the elastic constants, and the bulk, shear and Young's moduli, in a hybrid", "method": {"name": "small strains in a hybrid, starting from the crystal as relaxed in B3LYP", "program": "dft", "run_in": "B3LYP", "as_run": ["The DFT code strained the relaxed crystal in B3LYP. Its stresses are corrected for a coarse k-mesh by runs of r²SCAN."], "in_general": "The crystal is strained slightly along each independent direction, in the hybrid that relaxed it and its own magnetic order. Each cell's atoms are relaxed on a coarse k-mesh, and r²SCAN's change of stress on a fine one corrects for that, except in a magnetic or correlated insulator, or where a strain nearly closes r²SCAN's gap. The moduli are Hill's means at 0 K. The DFT code relaxes the crystal and each strained cell's atoms, and gives the stresses. Our own scripts combine them and fit the constants."}, "notes": ["The DFT code strained the relaxed crystal in B3LYP. Its stresses are corrected for a coarse k-mesh by runs of r²SCAN."], "structure": {"origin_choice": 2, "cell": {"a": 5.71, "c": 12.911}, "sites": [["Ba", "4a", 0, 0.25, 0.125], ["W", "4b", 0, 0.25, 0.625], ["O", "16f", 0.1205, 0.0196, 0.7021]], "relaxed_in": "B3LYP", "starting_structure": "a calculated one from the Materials Project"}, "values": {"bulk_modulus_in_GPa": 56, "shear_modulus_in_GPa": 25, "Young's_modulus_in_GPa": 65}, "notes_on_the_results": {"notes": ["Elastic constants in GPa (atoms relaxed under strains of about 1%, x along a and y in the plane of a and b): C₁₁ = 90.9, C₁₂ = 47.0, C₁₃ = 38.7, C₃₃ = 79.3, C₄₄ = 26.4, C₆₆ = 30.9, C₁₆ = −8.7.", "A polycrystal, by Hill's mean: bulk modulus 56.3 GPa, shear modulus 25.1 GPa, Young's modulus 65.5 GPa, Poisson's ratio 0.31.", "Held at the hybrid's lattice and not its own, and with its atoms relaxed, r²SCAN gives a bulk modulus of 51.1 GPa and a shear modulus of 23.5 GPa."]}, "run_times": {"this_calculation": ["r²SCAN relaxation in a fixed cell for the elastic constants, 5 runs (12 atoms, 5×5×5 k-mesh): from 15 s (4 steps) to 39 s (6 steps) on 16 vCPUs, summing to 1.9 min.", "B3LYP relaxation in a fixed cell for the elastic constants, 4 runs (12 atoms, 16 k-points): from 56 s to 90 s (both of those: 3 steps) on 16 vCPUs (AMD EPYC), summing to 4.9 min.", "r²SCAN single point for the elastic constants, 7 runs (12 atoms): from 3 s (16 k-points) to 14 s (5×5×5 k-mesh) on 4 vCPUs, summing to 50 s.", "r²SCAN single point for the elastic constants (12 atoms, 5×5×5 k-mesh): 6 s on 16 vCPUs (Intel Xeon).", "Together these used 1.9 vCPU-hours."]}}